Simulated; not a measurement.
{"subject": "A step of wet etching: the Ge–H bond of GeH(GeH₃)(OH)–H, attacked in water by H₂O₂, as an oxidant, with 3 further water molecules", "context": "The cluster is a free molecule that stands for one site of germanium, with no lattice to hold it. The etchant is met in peroxide baths. Clusters and etchants are crossed systematically, so this needn't be a workable etch, and one step's rate isn't a film's etch rate.", "cluster_smiles": "[OH][GeH:1]([GeH3])[H:2]", "etchant_smiles": "[OH:3][OH:4]", "numbered_atoms": "1 is the centre, 2 leaves it, and 3 or an atom like it attacks, and parts from 4. Protons on N, O, S and halogens are free to move, so the names are of the starting forms.", "total_charge": 0, "method": {"search": "A learned potential (OrbMol-v2), with a correction for the solvent that we fitted to DFT, searched at random for the complexes, intermediates and saddles, with protons passing directly or by way of the other molecules. It kept only paths on which the named etchant breaks the named bond, though a water may bind the centre too, and which leave the cluster's other bonds whole. So an attack by another of the molecules, on another bond or on a capping group may be faster. Most of that search ran on a quicker network that we taught to copy the potential, which then refined the lowest. A further search sought only a 1,2-shift, in which the oxidant's O binds one end of the bond, and the other end moves on to it as the oxidant splits. All structures are closed shells, so no path by way of radicals, or of the solid's own electrons and holes, was searched.", "structures_and_vibrations": "B3LYP-D4 in PySCF, in a C-PCM continuum of water with SMD's radii (but at least 2 Å for metals), then converged the lowest candidates, followed each saddle downhill to both its ends by relaxations in short steps, and gave the vibrations, by differences of its forces. Its basis is def2-SVP on H to F, and def2-TZVP on heavier atoms without the main groups' f functions, with diffuse functions on N, chalcogens and halogens. Every structure, vibration and energy here is from DFT or beyond. ", "energies": "Final energies are single points by PySCF, in the def2-TZVPD basis with density fitting, in SMD's continuum of water at 25 °C, with SMD18's radii for Br and I and at least 2 Å for each metal. Elements past Kr have def2's scalar-relativistic core potentials, and there is no other relativity, no spin–orbit coupling and no counterpoise correction. The second continuum is C-PCM, with 1.2 times the van der Waals radii (1.32 Å for H, and at least 2.4 Å for metals) and no surface tensions. The values in a vacuum are on the same structures. There most ions with two or more negative charges don't bind their last electrons, which only the basis holds in. CCSD(T) is a composite estimate of its basis limit in a vacuum, with ωB97M-V's solvation energy added: Hartree–Fock in quadruple zeta, MP2's correlation extrapolated from triple and quadruple zeta (both by PySCF), and Psi4's DLPNO-CCSD(T) less its local MP2 in triple zeta, with its normal cut-offs, but for a tight one on pairs and looser ones on triples. The bases are jun-cc-pV(n+d)Z for H, B to F and Al to Cl, cc-pwCVnZ for the d block, and aug-cc-pwCVnZ less its highest diffuse shell for the heavier p block, with core potentials from Cu on. The d block's outer cores and the heavier p block's d shells are correlated, and other cores are frozen. On 14 small reactions of ours, the local approximation was 0.014 eV (0.6% of their mean size) from canonical CCSD(T) on average, and at most 0.04 eV (3%), and bound every complex a little too weakly.", "charges_and_bond_orders": "Charges, Wiberg's bond orders (both in intrinsic atomic orbitals) and frontier levels are ωB97M-V's in SMD. Atoms are numbered by their lines in that point's own structure, and angles are in degrees.", "free_energies": "A free energy adds to each method's energy the zero-point and thermal terms of a rigid rotor and harmonic oscillator, with Grimme's free-rotor entropy for soft modes, at 1 mol/L. Each state is the lowest arrangement that was found for it, with no symmetry number or entropy of conformers, so values are for one bond. Changes of conformer and of hydrogen bonds, the moves of protons away from an intermediate's centre or within the reactants' and products' complexes, and a metal's uptake of water are all taken to be fast.", "barriers_and_rates": "The barrier is the largest rise in free energy along the path, from the separate reactants, their complex, or any intermediate that is reached before that rise's top. B3LYP-D4, with estimated thermal terms, judges which minima off the path are so reached. But where such a minimum seemed deep enough to raise the barrier, and its way in lay within about 30 kJ/mol of that top, ωB97M-V at 25 °C settles it for all methods. Every method's barrier is along the path that is lowest by ωB97M-V, which needn't be its own lowest. Rates are Eyring's, with no tunnelling or recrossing. The continuum is that of pure water at 25 °C at every temperature, which is a rough stand-in for a hot or concentrated bath, and its own entropy is counted in the energy. Bringing molecules together costs a gas's entropy here, so a barrier from the separate reactants probably grows too fast with temperature, by roughly 15 kJ/mol in 100 K, and these rates give no reliable activation energy."}, "known_errors": "These calculations missed their check against measurements, in every method. On 31 measured rates of molecules in water, ωB97M-V's barriers are 13 kJ/mol (17%) off on average, which is over a hundredfold in rate. It orders 49 of 53 clearly different pairs of molecules' rates rightly, but its differences are about as far off as the measured ones are large. Against 19 etch rates of Si, Ge and their compounds, each taken as one site's barrier, it's 27 kJ/mol (30%) off, and orders only 16 of 21 clear pairs rightly, so it doesn't predict selectivities. Its 22 activation energies are 30 kJ/mol (51%) too low on average. No molecule tested an oxidation, fluoride's attack on Si, or any bond of Si or Ge but Si–O, and nothing tested HfO₂, ZrO₂, a low-k film or any III–V compound but AlN. For bonds of Ge, ωB97M-V rightly makes SiGe slower than Si in TMAH, but with a barrier 40 kJ/mol (46%) too high. That of Ge in H₂O₂ is 57 (83%) too high, which wrongly makes it slower than Si there, though it really etches far faster. In our oxidations by peroxides, ωB97M-V is on average 14 kJ/mol (about 12% of the barrier) above CCSD(T) at 100 highest saddles whose O–O is over 1.7 Å, by up to 49, but on average level with it at 292 shorter ones. So a barrier with a long O–O is probably too high, and its choice between two mechanisms with unlike O–O lengths is unreliable. The products' complex is the lowest oxidised form that was found, which may lie further steps beyond the last saddle. In our own tests, three new searches in place of the one, with an earlier and less thorough way of following them up, moved 102 barriers by 4 kJ/mol (6%) on average, 13 of them by over 10, and by at most 26. Converging and vibrating the structures again in a triple-zeta basis on every atom moved 21 smaller cases' barriers by 1.2 kJ/mol (1.4%) on average, and by at most 4. The forces leave out the grid's response. Adding it, on a finer grid, moved 34 structures' free energies by 0.3 kJ/mol on average (0.4% of a typical barrier), and by at most 3.", "separate_reactants": {"about": "The zero of every level is the cluster alone at 1 mol/L, and the etchant together with its waters at 1 mol/L, each in the continuum.", "cluster": {"centre": "Ge2", "centre's_charge": 0.71, "centre's_neighbours": [{"atoms": "Ge2–H5", "group": "H, which leaves", "length_ang": 1.545, "bond_order": 0.93, "charge": -0.11}, {"atoms": "Ge2–O1", "group": "OH", "length_ang": 1.837, "bond_order": 0.73, "charge": -0.9, "hydrogen_bonds_accepted": 0, "angle_from_the_leaving_atom": 107}, {"atoms": "Ge2–Ge3", "group": "GeH₃", "length_ang": 2.438, "bond_order": 0.96, "charge": 0.25, "angle_from_the_leaving_atom": 113}, {"atoms": "Ge2–H6", "group": "H", "length_ang": 1.539, "bond_order": 0.95, "charge": -0.1, "angle_from_the_leaving_atom": 110}], "highest_filled_eV": -9.608, "lowest_empty_eV": 1.107}, "etchant_with_its_waters": {"molecules": "H₂O₂ + 3 H₂O", "highest_filled_eV": -10.452}}, "mechanism": "oxidation in several steps", "lowest_path_found": [{"point": "the reactants' complex", "molecules": "Ge₂H₆O + H₂O₂ + 3 H₂O", "free_energy_at_25_C_kJ_per_mol": {"ωB97M-V": 22.5, "PBE0-D3(BJ)": 18.4, "r²SCAN-D4": 17.1, "LC-ωPBE-D3(BJ)": 24.1, "ωB97M-V in C-PCM": 26.2}, "energy_without_thermal_terms_by_ωB97M-V_kJ_per_mol": -36.3, "centre": "Ge2", "centre's_charge": 0.69, "centre's_neighbours": [{"atoms": "Ge2–H4", "group": "H, which leaves", "length_ang": 1.538, "bond_order": 0.95, "charge": -0.09}, {"atoms": "Ge2–O1", "group": "OH", "length_ang": 1.838, "bond_order": 0.72, "charge": -0.85, "hydrogen_bonds_accepted": 1, "angle_from_the_leaving_atom": 103}, {"atoms": "Ge2–Ge3", "group": "GeH₃", "length_ang": 2.439, "bond_order": 0.97, "charge": 0.25, "angle_from_the_leaving_atom": 115}, {"atoms": "Ge2–H11", "group": "H", "length_ang": 1.545, "bond_order": 0.93, "charge": -0.1, "angle_from_the_leaving_atom": 110}]}, {"point": "saddle 1", "what": "Between the two ends of its descents, Ge2–O6 forms, H17 moves from O9 to O7 and H22 moves from O6 to O9.", "unstable_mode_per_cm": "181i", "that_mode_mostly_changes": ["O9–H17", "O7–H17"], "free_energy_at_25_C_kJ_per_mol": {"ωB97M-V": 96.6, "PBE0-D3(BJ)": 88.0, "r²SCAN-D4": 74.9, "LC-ωPBE-D3(BJ)": 95.8, "ωB97M-V in C-PCM": 99.5}, "energy_without_thermal_terms_by_ωB97M-V_kJ_per_mol": 44.4, "centre": "Ge2", "centre's_charge": 0.67, "centre's_neighbours": [{"atoms": "Ge2–H4", "group": "H, which leaves", "length_ang": 1.542, "bond_order": 0.92, "charge": -0.13}, {"atoms": "Ge2–O1", "group": "OH", "length_ang": 1.978, "bond_order": 0.5, "charge": -0.9, "hydrogen_bonds_accepted": 1, "angle_from_the_leaving_atom": 94}, {"atoms": "Ge2–Ge3", "group": "GeH₃", "length_ang": 2.434, "bond_order": 0.96, "charge": 0.25, "angle_from_the_leaving_atom": 118}, {"atoms": "Ge2–O6", "group": "O(O)", "length_ang": 2.162, "bond_order": 0.33, "charge": -0.54, "hydrogen_bonds_accepted": 1, "angle_from_the_leaving_atom": 86}, {"atoms": "Ge2–H11", "group": "H", "length_ang": 1.541, "bond_order": 0.91, "charge": -0.12, "angle_from_the_leaving_atom": 121}], "other_changing_bonds": [{"atoms": "O6–H22", "length_ang": 1.519, "bond_order": 0.2}, {"atoms": "O7–H17", "length_ang": 1.115, "bond_order": 0.52}, {"atoms": "O9–H17", "length_ang": 1.332, "bond_order": 0.32}, {"atoms": "O9–H22", "length_ang": 1.036, "bond_order": 0.65}]}, {"point": "intermediate 1", "what": "an adduct", "molecules": "Ge₂H₇O₃⁻ + H₃O⁺ + 2 H₂O", "free_energy_at_25_C_kJ_per_mol": {"ωB97M-V": 95.4, "PBE0-D3(BJ)": 87.3, "r²SCAN-D4": 74.0, "LC-ωPBE-D3(BJ)": 94.9, "ωB97M-V in C-PCM": 97.7}, "energy_without_thermal_terms_by_ωB97M-V_kJ_per_mol": 44.1, "centre": "Ge2", "centre's_charge": 0.67, "centre's_neighbours": [{"atoms": "Ge2–H4", "group": "H, which leaves", "length_ang": 1.539, "bond_order": 0.92, "charge": -0.12}, {"atoms": "Ge2–O1", "group": "OH", "length_ang": 1.997, "bond_order": 0.48, "charge": -0.9, "hydrogen_bonds_accepted": 1, "angle_from_the_leaving_atom": 89}, {"atoms": "Ge2–Ge3", "group": "GeH₃", "length_ang": 2.435, "bond_order": 0.96, "charge": 0.25, "angle_from_the_leaving_atom": 119}, {"atoms": "Ge2–O6", "group": "O(O)", "length_ang": 2.126, "bond_order": 0.35, "charge": -0.55, "hydrogen_bonds_accepted": 1, "angle_from_the_leaving_atom": 87}, {"atoms": "Ge2–H11", "group": "H", "length_ang": 1.545, "bond_order": 0.91, "charge": -0.13, "angle_from_the_leaving_atom": 121}]}, {"point": "saddle 2", "what": "Between the two ends of its descents, H4–O5 forms, Ge2–H4 breaks and O5–O6 breaks.", "unstable_mode_per_cm": "706i", "that_mode_mostly_changes": ["H4–O5"], "free_energy_at_25_C_kJ_per_mol": {"ωB97M-V": 154.9, "PBE0-D3(BJ)": 143.4, "r²SCAN-D4": 115.2, "LC-ωPBE-D3(BJ)": 176.1, "ωB97M-V in C-PCM": 160.7}, "energy_without_thermal_terms_by_ωB97M-V_kJ_per_mol": 107.5, "centre": "Ge2", "centre's_charge": 0.78, "centre's_neighbours": [{"atoms": "Ge2–H4", "group": "H, which leaves", "length_ang": 1.609, "bond_order": 0.69, "charge": -0.06}, {"atoms": "Ge2–O1", "group": "OH", "length_ang": 1.882, "bond_order": 0.63, "charge": -0.93, "hydrogen_bonds_accepted": 0, "angle_from_the_leaving_atom": 98}, {"atoms": "Ge2–Ge3", "group": "GeH₃", "length_ang": 2.437, "bond_order": 0.95, "charge": 0.23, "angle_from_the_leaving_atom": 117}, {"atoms": "Ge2–O5", "group": "O(O)", "length_ang": 2.135, "bond_order": 0.35, "charge": -0.53, "hydrogen_bonds_accepted": 1, "angle_from_the_leaving_atom": 51}, {"atoms": "Ge2–H11", "group": "H", "length_ang": 1.537, "bond_order": 0.93, "charge": -0.11, "angle_from_the_leaving_atom": 116}], "other_changing_bonds": [{"atoms": "H4–O5", "length_ang": 1.677, "bond_order": 0.2}, {"atoms": "O5–O6", "length_ang": 1.698, "bond_order": 0.67}], "other_imaginary_modes_counted_as_real_per_cm": ["15i"]}, {"point": "the products' complex", "molecules": "Ge₂H₆O₂ + 4 H₂O", "free_energy_at_25_C_kJ_per_mol": {"ωB97M-V": -363.8, "PBE0-D3(BJ)": -363.7, "r²SCAN-D4": -366.7, "LC-ωPBE-D3(BJ)": -364.4, "ωB97M-V in C-PCM": -363.4}, "energy_without_thermal_terms_by_ωB97M-V_kJ_per_mol": -424.3, "centre": "Ge2", "centre's_charge": 1.02, "centre's_neighbours": [{"atoms": "Ge2–H4", "group": "H(O), which leaves", "length_ang": 2.369, "bond_order": 0, "charge": 0.38}, {"atoms": "Ge2–O1", "group": "OH", "length_ang": 1.823, "bond_order": 0.74, "charge": -0.86, "hydrogen_bonds_accepted": 1}, {"atoms": "Ge2–Ge3", "group": "GeH₃", "length_ang": 2.433, "bond_order": 0.95, "charge": 0.27}, {"atoms": "Ge2–O6", "group": "OH", "length_ang": 1.823, "bond_order": 0.74, "charge": -0.86, "hydrogen_bonds_accepted": 1}, {"atoms": "Ge2–H11", "group": "H", "length_ang": 1.538, "bond_order": 0.92, "charge": -0.1}]}], "barrier": {"at_25_C_kJ_per_mol": {"ωB97M-V": 154.9, "PBE0-D3(BJ)": 143.4, "r²SCAN-D4": 115.2, "LC-ωPBE-D3(BJ)": 176.1, "ωB97M-V in C-PCM": 160.7}, "range_over_the_methods_kJ_per_mol": 60.9, "that_range_as_percent_of_ωB97M-V's_barrier": 39, "by_ωB97M-V_it_runs": "from the separate reactants to saddle 2", "its_parts_by_ωB97M-V_kJ_per_mol": {"energy_in_a_vacuum": 76.3, "the_continuum": 31.3, "zero_point_energy": -1.3, "thermal_enthalpy": 1.3, "minus_T_times_entropy": 47.3}, "the_same_rise_by_the_structures'_B3LYP-D4_kJ_per_mol": 143.1}, "rates": [{"celsius": 25, "barrier_by_ωB97M-V_kJ_per_mol": 154.9, "log10_of_the_rate_per_second_with_1_mol_per_L_of_etchant": {"ωB97M-V": -14.3, "PBE0-D3(BJ)": -12.3, "r²SCAN-D4": -7.4, "LC-ωPBE-D3(BJ)": -18.1, "ωB97M-V in C-PCM": -15.4}, "log10_of_the_dilute_rate_constant_from_the_separate_reactants_by_ωB97M-V_L_per_mol_s": -14.3}, {"celsius": 80, "barrier_by_ωB97M-V_kJ_per_mol": 164.4, "log10_of_the_rate_per_second_with_1_mol_per_L_of_etchant": {"ωB97M-V": -11.4, "PBE0-D3(BJ)": -9.7, "r²SCAN-D4": -5.6, "LC-ωPBE-D3(BJ)": -14.6, "ωB97M-V in C-PCM": -12.3}}], "another_path": {"mechanism": "oxidation in one step", "points": ["the reactants' complex", {"point": "saddle 3", "what": "Between the two ends of its descents, Ge2–O6 forms, H4–O6 forms, Ge2–H4 breaks, O5–O6 breaks, H16 moves from O6 to O9, H18 moves from O7 to O8, H20 moves from O8 to O5 and H22 moves from O9 to O7.", "unstable_mode_per_cm": "904i", "that_mode_mostly_changes": ["H4–O6", "Ge2–H4"], "free_energy_at_25_C_kJ_per_mol": {"ωB97M-V": 159.7, "PBE0-D3(BJ)": 123.4, "r²SCAN-D4": 81.7, "LC-ωPBE-D3(BJ)": 183.9, "ωB97M-V in C-PCM": 164.4}, "energy_without_thermal_terms_by_ωB97M-V_kJ_per_mol": 112.5, "centre": "Ge2", "centre's_charge": 0.75, "centre's_neighbours": [{"atoms": "Ge2–H4", "group": "H, which leaves", "length_ang": 1.668, "bond_order": 0.59, "charge": 0.01}, {"atoms": "Ge2–O1", "group": "OH", "length_ang": 1.808, "bond_order": 0.79, "charge": -0.89, "hydrogen_bonds_accepted": 0, "angle_from_the_leaving_atom": 105}, {"atoms": "Ge2–Ge3", "group": "GeH₃", "length_ang": 2.445, "bond_order": 0.94, "charge": 0.27, "angle_from_the_leaving_atom": 110}, {"atoms": "Ge2–O6", "group": "OH(O)", "length_ang": 2.922, "bond_order": 0.11, "charge": -0.47, "hydrogen_bonds_accepted": 0, "angle_from_the_leaving_atom": 13}, {"atoms": "Ge2–H11", "group": "H", "length_ang": 1.542, "bond_order": 0.94, "charge": -0.08, "angle_from_the_leaving_atom": 106}], "other_changing_bonds": [{"atoms": "H4–O6", "length_ang": 1.345, "bond_order": 0.31}, {"atoms": "O5–O6", "length_ang": 1.786, "bond_order": 0.63}]}, "the products' complex"], "barrier_at_25_C_kJ_per_mol": {"ωB97M-V": 159.7, "PBE0-D3(BJ)": 123.4, "r²SCAN-D4": 81.7, "LC-ωPBE-D3(BJ)": 183.9, "ωB97M-V in C-PCM": 164.4}}, "net_reaction": {"about": "That bond's reaction with the neutral reagent, between separate molecules in the continuum with no explicit water, each at 1 mol/L but for water, which is pure. The path's own products may differ from these, as by taking up water. Against eight measured equilibria, ωB97M-V's net reactions are 28 kJ/mol (109%) too favourable for the four in which HF replaces a borate's OH, and 6 (47%) off on average for the rest.", "smiles": "OO + [OH][GeH2][GeH3] >> O + [OH][GeH]([OH])[GeH3]", "free_energy_at_25_C_kJ_per_mol": {"ωB97M-V": -378.3, "PBE0-D3(BJ)": -373.4, "r²SCAN-D4": -375.7, "LC-ωPBE-D3(BJ)": -378.9, "CCSD(T)": -388.4, "ωB97M-V in C-PCM": -370.7}, "energy_without_thermal_terms_by_ωB97M-V_kJ_per_mol": -395.6}, "other_saddles_or_held_points": {"about": "These are the structures' own B3LYP-D4 energies, with no thermal terms, above the reactants' complex. None is on the paths above.", "list": [{"between": ["the reactants' complex", "an adduct"], "is_a_saddle": true, "energy_kJ_per_mol": 71.2, "changing_bonds_ang": ["O–H 1.12", "Ge–O 2.36", "O–H 1.31", "O–H 1.13", "O–H 1.32"]}, {"between": ["an adduct", "a side reaction's product"], "is_a_saddle": true, "energy_kJ_per_mol": 71.2, "changing_bonds_ang": ["O–Ge 2.36", "O–H 1.31", "O–H 1.12", "O–H 1.32", "O–H 1.13"]}, {"between": ["the reactants' complex", "the products' complex"], "is_a_saddle": true, "energy_kJ_per_mol": 127.6, "changing_bonds_ang": ["Ge–H 1.60", "Ge–O 2.13", "H–O 1.73", "O–O 1.67"]}]}, "starts_in_the_search": 12680, "series": ["Ge(GeH₃)–H, with H or OH on the centre, in which what changes is the number of OH groups on the centre", "GeH(GeH₃)(OH)–H with each etchant"], "structures_ang": {"the separate cluster": ["O 1.021 1.671 0.957", "Ge -0.526 0.808 0.470", "Ge 0.019 -1.160 -0.861", "H 1.632 1.067 1.407", "H -1.287 0.465 1.771", "H -1.271 1.908 -0.305", "H 0.928 -2.103 -0.048", "H -1.270 -1.915 -1.242", "H 0.755 -0.741 -2.148"], "the reactants' complex": ["O -1.873 0.331 0.560", "Ge -2.259 -1.268 -0.259", "Ge -0.201 -2.542 -0.553", "H -2.933 -0.825 -1.569", "O -0.183 1.421 -2.027", "O -0.602 2.146 -0.851", "O 2.259 0.512 -1.217", "O 0.139 0.127 2.426", "O 1.499 2.037 0.959", "H -1.209 0.211 1.286", "H -3.281 -1.984 0.651", "H 0.608 -2.013 -1.752", "H 0.664 -2.434 0.719", "H -0.539 -4.027 -0.796", "H 0.707 1.058 -1.763", "H -1.139 1.457 -0.345", "H 2.193 -0.429 -0.993", "H 2.227 0.984 -0.356", "H 0.710 0.807 1.998", "H 0.578 -0.718 2.240", "H 1.868 2.868 1.294", "H 0.766 2.283 0.347"], "saddle 1": ["O 1.432 1.836 0.183", "Ge 0.754 0.089 -0.451", "Ge 2.283 -0.232 -2.317", "H -0.660 0.617 -0.769", "O -0.941 -1.971 -1.871", "O -0.089 -1.886 -0.695", "O -2.156 0.564 1.920", "O -0.188 2.135 2.216", "O -1.690 -1.752 1.289", "H 1.306 2.527 -0.485", "H 1.087 -0.518 0.926", "H 3.682 -0.644 -1.807", "H 2.448 1.071 -3.129", "H 1.788 -1.335 -3.279", "H -0.300 -2.128 -2.585", "H -2.710 0.970 1.231", "H -1.921 -0.479 1.604", "H -1.312 1.170 2.028", "H 0.318 1.925 3.016", "H 0.472 2.078 1.448", "H -2.526 -2.192 1.069", "H -1.075 -1.845 0.461"], "intermediate 1": ["O 1.221 1.897 -0.057", "Ge 0.700 0.016 -0.479", "Ge 2.426 -0.390 -2.147", "H -0.674 0.533 -0.941", "O -0.718 -2.153 -1.945", "O -0.098 -1.947 -0.645", "O -1.796 0.414 2.438", "O -0.620 2.454 1.659", "O -2.123 -1.556 0.939", "H 2.097 1.934 0.356", "H 0.921 -0.462 0.974", "H 3.826 -0.312 -1.499", "H 2.375 0.672 -3.267", "H 2.284 -1.782 -2.803", "H 0.029 -2.456 -2.491", "H -1.273 1.270 2.050", "H -1.898 -0.395 1.756", "H -1.307 0.088 3.214", "H -1.247 3.056 1.228", "H 0.131 2.286 0.981", "H -2.905 -1.424 0.380", "H -1.350 -1.742 0.300"], "saddle 2": ["O -2.417 2.851 -1.277", "Ge -1.268 1.365 -1.163", "Ge -2.600 -0.364 -0.080", "H -0.106 2.048 -0.283", "O 0.640 0.583 -0.609", "O 1.381 -0.904 -0.965", "O 0.465 0.154 2.118", "O 0.562 -2.349 1.060", "O 3.892 -0.331 -0.433", "H -2.743 3.109 -0.401", "H -0.990 1.230 -2.669", "H -2.570 -0.177 1.451", "H -4.068 -0.284 -0.550", "H -2.053 -1.767 -0.410", "H 1.059 -1.506 -0.213", "H 2.344 -0.683 -0.761", "H -0.434 0.408 2.376", "H 0.531 0.412 1.163", "H 0.441 -1.551 1.635", "H -0.338 -2.664 0.879", "H 3.953 0.293 0.309", "H 4.318 0.128 -1.175"], "the products' complex": ["O -0.883 1.247 -0.022", "Ge 0.303 0.580 -1.235", "Ge 2.482 1.636 -0.998", "H -0.293 -1.691 -0.917", "O 0.390 1.178 2.408", "O 0.545 -1.174 -0.800", "O -1.865 -2.471 -0.996", "O 1.368 -1.307 1.794", "O -3.083 -0.332 0.193", "H -0.461 1.307 0.874", "H -0.478 0.647 -2.558", "H 3.402 1.184 -2.146", "H 3.087 1.219 0.352", "H 2.305 3.163 -1.043", "H 1.145 1.786 2.429", "H -2.165 -2.558 -1.913", "H 0.788 0.282 2.262", "H -2.404 -1.731 -0.616", "H 0.883 -2.014 2.246", "H 1.062 -1.343 0.851", "H -2.320 0.301 0.125", "H -3.808 0.090 -0.292"], "saddle 3": ["O 0.952 -2.073 -0.479", "Ge -0.314 -1.490 -1.631", "Ge 0.555 0.048 -3.323", "H -1.429 -0.707 -0.668", "O -2.274 0.779 1.955", "O -1.769 -0.050 0.455", "O 1.745 -0.007 1.184", "O -0.060 -0.170 3.195", "O 0.080 1.867 0.106", "H 1.315 -1.340 0.076", "H -0.991 -2.787 -2.118", "H 1.442 -0.745 -4.301", "H 1.385 1.142 -2.631", "H -0.630 0.677 -4.074", "H -3.036 0.200 2.127", "H -1.111 0.691 0.280", "H 2.651 0.105 1.508", "H 1.166 -0.081 1.990", "H 0.121 0.389 3.965", "H -0.898 0.193 2.798", "H 0.268 2.052 -0.827", "H 0.834 1.308 0.415"]}, "run_times": ["search by a learned potential (OrbMol-v2) plus a model of solvation, 3 runs (13 to 22 atoms): 121 to 1,319 s each on 16 vCPUs (AMD EPYC).", "convergence of saddles, with the descents to their ends, by B3LYP-D4 in C-PCM water, in PySCF, 12 runs (22 atoms): 41 to 687 s each on 8 vCPUs (AMD EPYC, Intel Xeon).", "relaxation of the lowest candidates by B3LYP-D4 in C-PCM water, in PySCF, 4 runs (22 atoms): 46 to 421 s each on 8 vCPUs (AMD EPYC, Intel Xeon).", "search by a learned potential (OrbMol-v2) plus a model of solvation (22 atoms): 211 s on 32 vCPUs (Intel Xeon).", "vibrations by B3LYP-D4 in C-PCM water, in PySCF, 7 runs (22 atoms): 452 to 740 s each on 16 vCPUs (AMD EPYC, Intel Xeon).", "def2-TZVPD single points in PySCF, in four functionals in SMD water, and in ωB97M-V also in C-PCM and a vacuum, 13 runs (3 to 22 atoms): 18 to 716 s each on 4 vCPUs (AMD EPYC, Intel Xeon).", "search by a learned potential (OrbMol-v2) plus a model of solvation, 4 runs (3 to 10 atoms): 10 to 240 s each on 4 vCPUs (AMD EPYC).", "relaxation of the lowest candidates by B3LYP-D4 in C-PCM water, in PySCF, 5 runs (3 to 13 atoms): 17 to 159 s each on 4 vCPUs (AMD EPYC).", "vibrations by B3LYP-D4 in C-PCM water, in PySCF, 5 runs (3 to 13 atoms): 7 to 184 s each on 4 vCPUs (AMD EPYC, Intel Xeon)."]}